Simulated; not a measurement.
{"formula": "SrNiZn3", "space_group": "Pm-3m", "property": "optical response and colour of a metal", "method": {"name": "r²SCAN", "program": "dft", "known_error": "In our tests on 21 metals, its reflectance near 633 nm missed the measured one by 4 percentage points in the median, but by 19 to 28 in copper, TiN and AuAl₂, and in an earlier test by 38 in VN."}, "notes": ["The spectrum is that of independent particles, without local fields or spin–orbit coupling. The free electrons' damping isn't calculated, but taken as 0.1 eV. The transitions between bands are smeared by 0.1 eV, and their lifetimes, which would smooth peaks and dips, are left out.", "A reflectance is a flat surface's at normal incidence, and the colour is that of its mirror reflection in daylight. They and ε are means over polarisations. The film is free-standing and has that mean ε, and the sunlight is AM1.5G. The sphere is far smaller than the wavelength, and a value for a range is a mean over photon energy.", "The lowest plasmon is taken as the first energy at which ε₁ rises through zero with an ε₂ under 2, or under 5 if that zero is sharp. The strongest peak of energy loss can lie far higher. Over 8 eV ε₁ often grazes zero, so the plasmon can be many eV wide, and another zero could have counted. Its energy hasn't been tested against measurement."], "structure": {"cell": {"a": 4.628}, "sites": [["Sr", "1a", 0, 0, 0], ["Ni", "1b", 0.5, 0.5, 0.5], ["Zn", "3c", 0, 0.5, 0.5]], "relaxed_in": "r²SCAN", "starting_structure": "a calculated one from the Alexandria database"}, "values": {"unscreened_plasma_energy_of_free_electrons_eV": 4.05, "lowest_plasmon_eV": 12.33, "interband_onset_eV": null, "reflectance_percent": {"450 nm": 60, "550 nm": 45, "633 nm": 40, "650 nm": 40}, "permittivity_at_633_nm": {"ε1": 8.1, "ε2": 13}, "interband_ε2": {"0.5 eV": 3.2, "0.75 eV": 1.9, "1 eV": 13, "1.25 eV": 18, "1.5 eV": 9.5, "2 eV": 13, "3 eV": 12, "5 eV": 4.9}, "colour_CIELAB": {"L*": 73, "a*": 0, "b*": -13, "C*": 13}, "sunlight_absorbed_by_an_opaque_piece_percent": 50, "daylight_through_a_10_nm_film_percent": 26, "absorption_of_a_small_sphere_in_water_um2_per_um3": {"400 to 700 nm": 13, "700 to 1350 nm": 7.6}, "mean_interband_ε2_from_800_to_2500_nm": 9.6}, "ground_state": {"method": "r²SCAN", "program": "dft", "energy_above_hull_meV_per_atom": 58, "magnetic_order": "none"}, "notes_on_the_results": {"notes": ["The mean ε₁ first rises through zero at 0.86 eV, but with an ε₂ of 5.9 that is too damped to count as a plasmon. The lowest zero that is sharp, or has little loss, is the plasmon at 12.33 eV.", "Up to 8 eV, the mean ε₂ of the transitions between bands has local peaks of 21 at 1.2 eV and 28 at 2.6 eV. It is already over 1 at 0.3 eV, the lowest energy that is looked at, so no onset is given. A clear window, in which it stays under 1 just above the plasmon, is looked for only where the plasmon lies under 5 eV.", "Between 0.5 and 5 eV, a small sphere of it in water absorbs with its most prominent peak at 0.83 eV, where its cross-section for each volume is 16 μm² per μm³ and ε is −3.4 + 5.4i. By 5 eV that cross-section has risen further, to 106. The sphere's plasmon needs ε₁ near −3.5 and a small ε₂."]}, "run_times": {"this_property": ["r²SCAN single point with independent-particle optics (5 atoms, 686 k-points, 73 bands, k·p interpolation between the k-points): 38 s on 4 vCPUs (Intel Xeon)."]}}